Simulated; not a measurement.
{"formula": "BaMgNiF6", "space_group": "P-31c", "property": "surface energy and band edges", "of": {"face": "(1 0 -1 2)", "termination": "4 F, with MgNi at 0.51 Å beneath it as cut"}, "method": {"name": "r²SCAN+U (U = 2.4 eV on Ni) on a slab, with HSE06 for the band edges that are marked so", "program": "dft", "known_error": "Magnets with a gap are untested, and on ten faces of other crystals ionisation energies were on average 0.8 eV too low in r²SCAN and 0.4 eV off in HSE06, and up to 1.7 and 1.1 too low. No slab in those tests had a U."}, "notes": ["The slab was started in the crystal's magnetic order, and no other was tried at the face.", "The band edges are the crystal's own, and leave out the face's states in the gap.", "The moments are sizes, for each element's outermost atoms, however deep those lie. Each is within a sphere whose radius is about 0.4 of its atom's shortest bond, so a change in that bond at the face changes the value by that alone.", "The cut breaks 5.2 Ba–F (2.61 Å), 2.6 Mg–F (1.99 Å) and 2.6 Ni–F (2.01 Å) bonds per nm², for the two new faces together.", "With a U, the d or f electrons at a face may have several states, and no other was sought.", "The slab is bare and stoichiometric. A learned potential (PET-OMat) chose its cut and starting positions, from which r²SCAN+U relaxed it, with its middle held. A reconstruction may have been missed.", "The remaining notes are on the crystal's structure and ground state.", "In our tests on five chlorides and bromides, the gap in r²SCAN with a U was up to 1.5 eV too narrow. We have tested no fluoride, whose gap may be several eV too narrow.", "r²SCAN+U can choose the wrong magnetic order, or give one to a crystal that really has none."], "caution": "The crystal's structure or ground state is in some doubt; see the notes after the results.", "values": {"surface_energy_J_per_m2": 0.53, "ionisation_energy_eV": 7.56, "electron_affinity_eV": 2.08, "ionisation_energy_hse06_eV": 8.1, "electron_affinity_hse06_eV": 1.53, "gap_at_face_eV": 4.57, "filled_surface_states_above_valence_top_eV": 0.38, "empty_surface_states_below_conduction_bottom_eV": 0.53, "tensile_surface_stress_averaged_over_directions_N_per_m": 0.7, "outer_atoms_move_out_from_slab_middle_A": {"F": {"least": -0.16, "greatest": -0.04}}, "moment_within_spheres_of_topmost_atoms_μB": {"Ni": 1.71}, "their_moment_within_spheres_in_the_crystal_μB": {"Ni": 1.75}}, "structure": {"cell": {"a": 5.296, "c": 11.162}, "sites": [["Ba", "2b", 0, 0, 0], ["Mg", "2c", "1/3", "2/3", 0.25], ["Ni", "2d", "2/3", "1/3", 0.25], ["F", "12i", 0.0032, 0.3791, 0.1502]], "relaxed_in": "r²SCAN+U (U = 2.4 eV on Ni)", "starting_structure": "a calculated one from the Alexandria database", "slab": {"atoms": 90, "thickness_A": 17.7, "surface_cell": {"a": 5.3, "b": 14.45, "gamma": 90.0}}}, "ground_state": {"method": "r²SCAN+U", "program": "dft", "energy_above_hull_meV_per_atom": 28, "magnetic_order": "ferromagnetic", "kind_of_order_is_decided_in_this_method": false}, "notes_on_the_results": {"notes": ["The remaining notes are on the crystal's structure and ground state.", "The magnetic order is undecided, since the lowest states are too close to rank with confidence."]}, "run_times": {"this_property": ["The learned potential PET-OMat, first guess at the structure, which DFT may not use (18 atoms): 12 s on 4 vCPUs (AMD EPYC).", "The learned potential PET-OMat, screening and relaxations of candidate slabs, 4 runs: from 50 s (at most 96 atoms, 1 face) to 5.2 min (at most 96 atoms, 12 faces) on 16 vCPUs, summing to 11 min.", "r²SCAN+U relaxation in a fixed cell, 10 runs (8 k-points, spin-polarised, cell with vacuum): from 43 s (54 atoms, 5 steps) to 6.5 min (90 atoms, 5 steps) on 16 vCPUs, summing to 26 min.", "r²SCAN+U single point, 17 runs (spin-polarised, cell with vacuum): from 24 s (54 atoms, 8 k-points) to 4.0 min (90 atoms, 8 k-points) on 16 vCPUs, summing to 27 min.", "r²SCAN+U single point, 3 runs (18 atoms, spin-polarised): from 27 s (48 k-points) to 73 s (56 k-points) on 4 vCPUs (Intel Xeon), summing to 2.6 min.", "r²SCAN+U single point with band energies, 5 runs (90 atoms, 8 k-points, bands at 22 k-points, spin-polarised, cell with vacuum): 2.5 to 6.6 min each on 16 vCPUs, summing to 21 min.", "r²SCAN+U single point with band energies (18 atoms, 32 k-points, bands at 1 k-point, spin-polarised): 11 s on 4 vCPUs (Intel Xeon).", "HSE06 single point with band energies (18 atoms, 32 k-points, bands at 2 k-points, spin-polarised): 63 s on 16 vCPUs (AMD EPYC).", "HSE06 single point, 5 runs (54 atoms, spin-polarised, cell with vacuum): from 3.0 min (3 k-points) to 6.9 min (6 k-points) on 16 vCPUs, summing to 23 min.", "Together these used 29 vCPU-hours.", "These runs were for 5 cuts of its faces together."]}}